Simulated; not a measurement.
{"formula": "InSnS2", "space_group": "P-1", "property": "Bader charges", "method": {"name": "r²SCAN+rVV10, with Bader's analysis of the density", "program": "our DFT code", "known_error": "In our tests on over 100 crystals, our DFT code's and VASP's mean charges of an element differed by 0.01 e in the median, and by about 0.3 e at most, in perchlorates, where our DFT code's match a calculation with all the electrons."}, "notes": ["Sites are numbered by element in the order of the structure's list, and are given only where an element's atoms differ by 0.05 e or more.", "A Bader charge is not an oxidation state: in a salt it's usually smaller, and in an alloy it also counts how the atoms share the space.", "Our own script averages the atoms' charges, and gives any maximum of the density on a bond between two like atoms of a non-metal or metalloid to those atoms.", "The values leave out spin–orbit coupling."], "caution": "The crystal's structure or ground state is in some doubt; see the notes after the results.", "values": {"mean_charges_e": {"In": 1.02, "Sn": 0.97, "S": -1.0}, "charges_of_unlike_sites_e": {"In1": 1.04, "In2": 1.37, "In3": 0.71, "In4": 0.95, "Sn1": 0.97, "Sn2": 0.87, "Sn3": 1.02, "Sn4": 1.04, "S1": -1.03, "S2": -0.94, "S3": -1.0, "S4": -1.0, "S5": -1.0, "S6": -1.01, "S7": -1.0, "S8": -0.99}, "mean_basin_volumes_Å3": {"In": 21.2, "Sn": 24.7, "S": 27.8}}, "structure": {"cell": {"a": 7.125, "b": 9.137, "c": 14.756, "alpha": 72.52, "beta": 70.9, "gamma": 65.81}, "sites": [["In", "2i", -0.0049, 0.3183, 0.3744], ["In", "2i", 0.298, 0.549, 0.1181], ["In", "2i", 0.4153, 0.9566, 0.1148], ["In", "2i", 0.4158, 0.2215, 0.3841], ["Sn", "2i", 0.039, 0.1067, 0.6236], ["Sn", "2i", 0.2513, 0.9244, 0.8804], ["Sn", "2i", 0.1117, 0.6355, 0.8761], ["Sn", "2i", 0.462, 0.6776, 0.3862], ["S", "2i", 0.1174, 0.1028, 0.2503], ["S", "2i", 0.0684, 0.4599, 0.7804], ["S", "2i", 0.1334, 0.8621, 0.0949], ["S", "2i", 0.2693, 0.8451, 0.5398], ["S", "2i", 0.2546, 0.4738, 0.5143], ["S", "2i", 0.3491, 0.3744, 0.0042], ["S", "2i", 0.5093, 0.4411, 0.244], ["S", "2i", 0.3584, 0.0449, 0.6856]], "relaxed_in": "r²SCAN+rVV10", "starting_structure": "a calculated one from the Alexandria database"}, "ground_state": {"method": "r²SCAN+rVV10", "program": "our DFT code", "energy_above_hull_meV_per_atom": 122, "magnetic_order": "none"}, "notes_on_the_results": {"notes": ["The remaining notes are on the crystal's structure and ground state.", "The crystal's relaxation moved far from the starting structure.", "At its size, the gap in r²SCAN+rVV10 is typically 20 to 40% too narrow, by our tests, and can be under half the real one."]}, "run_times": {"this_property": ["Our DFT code, r²SCAN+rVV10 single point with Bader charges (32 atoms, 64 k-points): 48 s on 16 vCPUs (AMD EPYC)."]}}